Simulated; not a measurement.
{"formula": "Zr4IrPt", "space_group": "P4/mcc", "property": "Bader charges", "method": {"name": "r²SCAN, with Bader's analysis of the density", "program": "our DFT code", "known_error": "In our tests on over 100 crystals, our DFT code's and VASP's mean charges of an element differed by 0.01 e in the median, and by about 0.3 e at most, in perchlorates, where our DFT code's match a calculation with all the electrons."}, "notes": ["A Bader charge is not an oxidation state: in a salt it's usually smaller, and in an alloy it also counts how the atoms share the space.", "Our own script averages the atoms' charges, and gives any maximum of the density on a bond between two like atoms of a non-metal or metalloid to those atoms.", "Electrons between the atoms, as in an electride, count as an atom's unless the density has a maximum there.", "The values leave out spin–orbit coupling."], "values": {"mean_charges_e": {"Zr": 1.05, "Ir": -2.25, "Pt": -1.96}, "mean_basin_volumes_Å3": {"Zr": 17.8, "Ir": 25.2, "Pt": 25.1}}, "structure": {"cell": {"a": 6.582, "c": 5.609}, "sites": [["Zr", "8m", 0.1599, 0.3311, 0], ["Ir", "2a", 0, 0, 0.25], ["Pt", "2c", 0.5, 0.5, 0.25]], "relaxed_in": "r²SCAN", "starting_structure": "a calculated one from the Alexandria database"}, "ground_state": {"method": "r²SCAN", "program": "our DFT code", "energy_above_hull_meV_per_atom": 20, "magnetic_order": "none"}, "run_times": {"this_property": ["Our DFT code, r²SCAN single point with Bader charges (12 atoms, 360 k-points): 38 s on 4 vCPUs (AMD EPYC)."]}}